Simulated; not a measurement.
{"formula": "Ca3PN", "space_group": "Pnma", "property": "lattice thermal conductivity", "of": {"temperature_K": 600}, "method": {"name": "the phonons' Boltzmann equation with three-phonon, four-phonon and isotope scattering, and wave-like tunnelling between branches, on forces from r²SCAN", "program": "The DFT code, phono3py 4.13 and FourPhonon 1.3, with our own scripts for the force constants", "known_error": "In our test of r²SCAN near 300 K on 7 crystals with such strongly damped phonons, it was typically a factor of 1.4 from the measured value, and mostly too low."}, "notes": ["The crystal is taken as perfectly ordered, and any mixing of its elements on one kind of site, as in a solid solution, would usually lower the conductivity, and greatly if their masses differ widely.", "The conductivity is a mean over directions, for the perfect lattice as it is at 0 K, whether or not that survives to this temperature.", "The force constants were fitted to the forces in 70 randomly displaced supercells, with Born charges found by perturbation theory with r²SCAN.", "The strongest bonds set the cubic forces' share, which says little of a loosely held atom.", "The carriers' medians are weighted by the heat that each mode carries, and that of the free path needn't be the product of the other two. These medians follow whichever modes still carry the heat, so more scattering can raise them.", "Branches are counted from the lowest at each wavevector.", "The phonons' mesh has 315 wavevectors, and a listed mode's share of the heat is that of all its equivalent wavevectors together. The modes nearest Γ also stand for the longer waves that the mesh misses, so their shares, and those of the lowest frequencies, depend on the mesh. The four-phonon rates are sampled at random, so the lifetime and share of a mode that is scattered mostly that way can be far off.", "Tunnelling between branches is in the conductivity, and is left out of the shares of the heat and of the medians.", "An element's sites are numbered in the order in which the structure lists them.", "Wavevectors q are in the reciprocal axes of the conventional cell.", "The remaining notes are on the crystal's structure and ground state.", "The gap in r²SCAN is typically 20 to 30% too narrow, by our tests."], "caution": "Some of these results are doubtful; see the notes after them.", "values": {"conductivity_W_per_m_K": 1.9, "conductivity_by_axis_W_per_m_K": {"a": 1.7, "b": 2.0, "c": 1.9}, "isotopically_pure_conductivity_W_per_m_K": 1.9, "conductivity_in_100_nm_grains_W_per_m_K": 1.7, "conductivity_by_axis_within_one_100_nm_grain_W_per_m_K": {"a": 1.5, "b": 1.8, "c": 1.7}, "frequency_below_which_heat_is_carried_in_100_nm_grains_cm-1": {"50%": 92, "90%": 374}, "percent_of_heat_by_the_lowest_three_branches_in_100_nm_grains": 46, "lattice_thermal_diffusivity_mm2_per_s": 0.97, "isochoric_heat_capacity_MJ_per_m3_K": 1.93, "heat_carriers": {"median_free_path_nm": 5.7, "median_speed_km_per_s": 3.2, "median_lifetime_ps": 1.9, "percent_of_heat_capacity_that_carries_half_the_heat": 0.96}, "frequency_below_which_heat_is_carried_cm-1": {"50%": 68, "90%": 364}, "percent_of_heat_by_frequency_cm-1": {"0 to 50": 33, "50 to 100": 26, "100 to 150": 12, "150 to 200": 8, "200 to 250": 4, "250 to 300": 2, "300 to 350": 3, "350 to 400": 7, "over 400": 5}, "percent_of_heat_by_branch": {"1": 17, "2": 20, "3": 17, "4": 2, "5": 2, "6": 1, "7 to 60": 42}, "modes_that_carry_the_most_heat": [{"branch": 3, "at": "q = (0, 0, 1/9)", "equivalent_wavevectors": 2, "frequency_cm-1": 37, "speed_km_per_s": 6.4, "lifetime_ps": 15, "percent_of_heat": 4.2}, {"branch": 3, "at": "q = (0, 1/5, 1/9)", "equivalent_wavevectors": 4, "frequency_cm-1": 63, "speed_km_per_s": 6.7, "lifetime_ps": 4.1, "percent_of_heat": 2.9}, {"branch": 3, "at": "q = (0, 1/5, 0)", "equivalent_wavevectors": 2, "frequency_cm-1": 50, "speed_km_per_s": 6.8, "lifetime_ps": 5.9, "percent_of_heat": 2.7}, {"branch": 2, "at": "q = (1/7, 0, 0)", "equivalent_wavevectors": 2, "frequency_cm-1": 31, "speed_km_per_s": 4.3, "lifetime_ps": 14, "percent_of_heat": 2.6}, {"branch": 2, "at": "q = (0, 1/5, 0)", "equivalent_wavevectors": 2, "frequency_cm-1": 31, "speed_km_per_s": 4.2, "lifetime_ps": 14, "percent_of_heat": 2.5}, {"branch": 3, "at": "q = (1/7, 1/5, 0)", "equivalent_wavevectors": 4, "frequency_cm-1": 68, "speed_km_per_s": 6.0, "lifetime_ps": 4.0, "percent_of_heat": 2.3}, {"branch": 1, "at": "q = (0, 1/5, 1/9)", "equivalent_wavevectors": 4, "frequency_cm-1": 36, "speed_km_per_s": 3.7, "lifetime_ps": 11, "percent_of_heat": 2.3}, {"branch": 2, "at": "q = (1/7, 0, 1/9)", "equivalent_wavevectors": 4, "frequency_cm-1": 39, "speed_km_per_s": 4.0, "lifetime_ps": 8.8, "percent_of_heat": 2.2}], "heat_capacity_weighted_anharmonic_linewidth_percent_of_frequency": 5.8, "cubic_forces_at_classical_thermal_displacements_percent_of_harmonic": 23, "four_phonon_percent_of_heat_carrying_phonons_scattering": 18, "tunnelling_percent_of_conductivity": 31}, "structure": {"cell": {"a": 6.701, "b": 9.403, "c": 6.616}, "sites": [["Ca", "4c", 0.0183, 0.25, 0.0653], ["Ca", "8d", 0.2089, 0.0345, 0.7087], ["P", "4c", 0.4628, 0.25, 0.9929], ["N", "4a", 0, 0, 0]], "relaxed_in": "r²SCAN", "starting_structure": "a guess, made by putting other elements into another crystal's structure, and relaxing or resizing it with learned potentials"}, "ground_state": {"method": "r²SCAN", "program": "dft", "energy_above_hull_meV_per_atom": 0, "magnetic_order": "none"}, "notes_on_the_results": {"notes": ["The conductivity would be 17% higher without four-phonon scattering, and unchanged in the relaxation-time approximation.", "Our own correction for the longest sound waves, which phono3py's mesh samples poorly, gives 10% of the conductivity.", "The grains' walls are taken to scatter every phonon. The conductivity in grains includes 0.58 W/(m K) of tunnelling, which was calculated again with the walls' scattering added to the modes' widths. The values by axis within one grain include tunnelling.", "Tunnelling isn't calculated again for the mean values without four-phonon scattering and with one isotope of each element, but is held at 0.58 W/(m K).", "By the fitted force constants, the lowest optical mode at Γ is 74 cm⁻¹, with 97% of its kinetic energy on Ca (68% on Ca2 and 29% on Ca1); and the lowest mode of the waves that double the cell, at q = (0, 1/2, 1/2), is 57 cm⁻¹, with 81% of its kinetic energy on Ca (48% on Ca1 and 32% on Ca2) and 17% on P. A mode can be low because its atoms are heavy, so these shares needn't show which atom is held most loosely.", "At 600 K its phonons are strongly damped. Heat then also shifts their frequencies, which is left out, and can change the value by a third or more.", "A separate calculation of its harmonic spectrum, by frozen waves, found no imaginary mode at its own wavevectors."]}, "run_times": {"this_property": ["Drawing of randomly displaced supercells: 2 s on 4 vCPUs (AMD EPYC).", "r²SCAN single point, 74 runs: from 12 s (60 atoms, 6 k-points) to 67 s (100 atoms, 12 k-points) on 16 vCPUs (AMD EPYC), summing to 31 min.", "r²SCAN DFPT permittivity and Born charges with their ground state (20 atoms, 36 k-points, further k-points of its own for the field's response): 40 s on 16 vCPUs (AMD EPYC).", "phono3py and FourPhonon, phonon Boltzmann transport with three-phonon scattering and randomly sampled four-phonon processes, after a fit of force constants to given forces (20 atoms, 315 three-phonon q-points): 5.5 min on 16 vCPUs (AMD EPYC).", "Together these used 9.9 vCPU-hours."]}}